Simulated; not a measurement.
{"formula": "ZnTe", "space_group": "P6_3mc", "property": "band gap's change with temperature", "method": {"name": "the non-adiabatic theory of Allen, Heine and Cardona, with r²SCAN's electrons and harmonic phonons from displaced atoms in a supercell, and a learned potential's thermal expansion", "program": "VASP 6.6.1, with our DFT code for the Born charges, the electronic permittivity and the expansion's effect on the gap; UPET 0.3.1 for the learned potentials; phonopy 4.13.0 to test the phonons; and our own scripts for the force constants, the longest polar waves, Fröhlich's estimate and the expansion", "known_error": "In our tests on tetrahedral group IV, III–V and II–VI semiconductors, 12 slopes near 300 K were typically 12% off measurement, mostly too gentle, and 15 zero-point shifts 40% off (most against the values in Miglio et al., arXiv:2011.12765), mostly too large in size, but other crystals may err far more: in LiH the method missed nearly all of the gap's measured fall from 0 to 300 K."}, "notes": ["Each shift, and each change of the cell, is from the static crystal, whose atoms are at rest. A band edge's shift is positive upward in energy. The edges' wave vectors are the ground state's, and a real or warm crystal may order its valleys otherwise. Excitons, spin–orbit coupling and the phonons' anharmonicity are left out.", "The thermal expansion is by the quasi-harmonic approximation to first order, in the learned potential PET-OMAD, on a structure that the potential relaxed and DFT didn't. Its strains are put on the cell that is given, and DFT gives their effect on the gap.", "Such potentials' expansions are typically 10 to 20% off measurement, and sometimes far more, and they often err on which axis expands more.", "The phonons were calculated in one supercell, of 72 atoms and with one wave vector for its electrons, and interpolated to a mesh of 26×26×16, with a correction for longer polar waves.", "The interpolation has the atoms' dipoles but not their quadrupoles, which overstates the piezoelectric coupling to sound, and can steepen the gap's fall by a few hundredths of a meV/K.", "With Te, spin–orbit coupling can change an edge and its shift.", "The vibrations are calculated without rVV10, in the cell that was relaxed with it.", "Fröhlich's binding, αħω, is what the field of the polar phonons alone would give a carrier at its band edge, and is only for comparison. Its mass is the square of the mean of √m over directions and over the edge's bands, a polar phonon's energy from the edge.", "The gap at 300 K is the ground state's gap without spin–orbit coupling plus the shift, so it has that gap's error.", "The remaining notes are on the crystal's structure and ground state.", "A real form can lie above another if it is made at high pressure or temperature. DFT can also misrank two forms, as r²SCAN puts rutile above anatase, and hcp Co above bcc.", "The gap in r²SCAN+rVV10 is typically 20 to 30% too narrow, by our tests.", "With spin–orbit coupling a gap in r²SCAN+rVV10 is usually too narrow, so it needn't be nearer the real one than the gap without."], "values": {"slope_at_300_K_meV_per_K": -0.5, "zero_point_shift_meV": -59, "shift_at_300_K_meV": -175, "change_from_0_to_300_K_meV": -116, "band_gap_at_300_K_in_r²SCAN+rVV10_eV": 1.7, "by_vibrations_at_a_fixed_lattice": {"slope_at_300_K_meV_per_K": -0.33, "zero_point_shift_meV": -36, "shift_at_300_K_meV": -117}, "by_thermal_expansion": {"slope_at_300_K_meV_per_K": -0.17, "zero_point_shift_meV": -23, "shift_at_300_K_meV": -58}, "valence_edge_at_a_fixed_lattice": {"at": "Γ", "slope_at_300_K_meV_per_K": 0.13, "zero_point_shift_meV": 19, "shift_at_300_K_meV": 50}, "conduction_edge_at_a_fixed_lattice": {"at": "Γ", "slope_at_300_K_meV_per_K": -0.2, "zero_point_shift_meV": -17, "shift_at_300_K_meV": -67}, "frohlich_coupling": {"hole": 0.51, "electron": 0.24}, "frohlich_binding_meV": {"hole": 13, "electron": 6}, "frohlich_mass_m_e": {"hole": 0.55, "electron": 0.12}, "mean_electronic_permittivity": 7.6, "mean_static_permittivity": 9.9, "mean_polar_phonon_meV": 26, "mean_phonon_meV": 16, "rms_displacement_along_one_axis_pm": {"Zn": {"0 K": 5.0, "300 K": 12.5}, "Te": {"0 K": 3.9, "300 K": 10.7}}, "volume_change_in_a_learned_potential_percent": {"0 K": 0.44, "300 K": 1.11}, "axes_change_at_300_K_in_a_learned_potential_percent": {"a": 0.36, "c": 0.39}}, "measured": ["Measured on ZnTe (P63mc): band gap 2.3 eV (nanostructure, micro-photoluminescence of single nanowires at room temperature).", "Measured on ZnTe (F-43m): electronic permittivity 7.28.", "Measured on ZnTe (F-43m): electronic permittivity 7.28 (300 K).", "Measured on ZnTe (zincblende): static permittivity 10.1 (unclamped).", "Measured on ZnTe (zincblende, F-43m): static permittivity 10.1 (single crystal).", "Measured on ZnTe (zincblende, F-43m): static permittivity 10.4."], "structure": {"cell": {"a": 4.288, "c": 7.065}, "sites": [["Zn", "2b", "1/3", "2/3", 0], ["Te", "2b", "1/3", "2/3", 0.3732]], "relaxed_in": "r²SCAN+rVV10", "starting_structure": "a measured one from the Crystallography Open Database"}, "ground_state": {"method": "r²SCAN+rVV10", "program": "our DFT code", "energy_above_hull_meV_per_atom": 6, "band_gap_eV": 1.88, "band_gap_with_spin_orbit_eV": 1.6, "magnetic_order": "none"}, "notes_on_the_results": {"notes": ["A second learned potential, PET-MAD, gives its own expansion, likewise of a structure that it relaxed, which moves the gap by −18 meV at 0 K and −43 meV at 300 K, with a slope of −0.126 meV/K.", "Halving that mesh moves the shifts at 0 and 300 K by 6 and 3 meV, and the slope by 0.01 meV/K.", "In VASP's runs for the vibrations, the gap between the wave vectors of the ground state's edges is 1.91 eV before any shift.", "The remaining notes are on the crystal's structure and ground state.", "The crystal lies 6 meV per atom above another structure of this formula, a measured one (COD 1540181) in space group F-43m."]}, "run_times": {"this_property": ["Our DFT code, r²SCAN single point (4 atoms, 196 k-points): 8 s on 4 vCPUs (AMD EPYC).", "Our DFT code, r²SCAN DFPT permittivity and Born charges with their ground state (4 atoms, 196 k-points, 600-point k-mesh for the density and further k-points of its own for the field's response): 37 s on 4 vCPUs (AMD EPYC).", "The learned potential PET-OMAD, relaxation, and quasi-harmonic phonons in supercells (4-atom unit cell): 66 s on 4 vCPUs (AMD EPYC).", "Our DFT code, r²SCAN+rVV10 single point, 7 runs (4 atoms, 486 k-points): 8 to 10 s each on 4 vCPUs (AMD EPYC), summing to 61 s.", "Our DFT code, r²SCAN+rVV10 single point with band energies, 7 runs (4 atoms, 108 k-points, bands at 39 k-points): 7 to 8 s each on 4 vCPUs (AMD EPYC), summing to 52 s.", "The learned potential PET-MAD, relaxation, and quasi-harmonic phonons in supercells (4-atom unit cell): 91 s on 4 vCPUs (AMD EPYC)."]}}